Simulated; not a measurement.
{"series": "on β-Si₃N₄(0001) with 6.0 NH₂ and 6.0 NH per nm²: first a precursor of Si binds at N–H and loses Cl as HCl; and in this step an H atom takes the grafted group's Cl, as HCl", "what_changes": "the rest of the precursor", "about": "These values are gathered from the members' own records, and the series may have further members that aren't given here. A pair of members is compared in the methods that have both. The methods disagree on it if two put it in opposite orders, each by more than any stated margin, and it's otherwise too close to tell if one is within that margin. Signs are counted likewise. A percentage is null where the mean size is within the margin. Agreement between methods doesn't show that they're right.", "quantities": [{"quantity": "the barrier from the lowest earlier minimum on the surface to the saddle, in eV", "methods_and_checks": ["Plane-wave PAW DFT on slabs in the DFT code, with no zero-point terms. A learned potential proposed the structures, r²SCAN+rVV10 converged them, and any other method is a single point on those. This sort of step hasn't been checked against measurements. Where 17 of our saddles' energies from the gas were set against experiments, mostly for small molecules on silicon and metals, r²SCAN+rVV10 was off by 0.38 eV on average (70% of their mean size), and too low in 16. On the same structures the error was 0.30 eV (55%) in rev-vdW-DF2, 0.28 eV (51%) in RPBE. RPBE has no dispersion term, so can put a state that dispersion binds, as it does a large adsorbed molecule, far too high. The methods' agreement is therefore also counted without it. A value “on a cluster” is a hybrid's on the slab, corrected to the named method on a cluster that is cut from it, and so isn't independent of that hybrid's."], "members": [{"member": "SiCl₄", "note": "Its own record lists a doubt. Its radical was aimed by rule, with no wider search.", "r²SCAN+rVV10": 0.59, "CCSD(T) on a cluster": 0.85, "HSE06-D3(BJ)": 0.66, "rev-vdW-DF2": 0.41, "RPBE": 0.34, "ωB97M-V": 0.84}, {"member": "SiH₂Cl₂", "note": "Its own record lists a doubt.", "r²SCAN+rVV10": 0.72, "CCSD(T) on a cluster": 0.94, "HSE06-D3(BJ)": 0.73, "rev-vdW-DF2": 0.54, "RPBE": 0.41, "ωB97M-V": 0.91}, {"member": "Si₂Cl₆", "note": "Its radical was aimed by rule, with no wider search.", "r²SCAN+rVV10": 0.52, "CCSD(T) on a cluster": 0.77, "HSE06-D3(BJ)": 0.59, "rev-vdW-DF2": 0.34, "RPBE": 0.27, "ωB97M-V": 0.76}], "agreement": {"margin": 0.03, "all methods but CCSD(T) on a cluster and RPBE": {"on_each_member's_sign": {"agree": 3, "disagree": 0}, "on_each_pair's_order": {"agree": 3, "disagree": 0}}, "all methods": {"on_each_member's_sign": {"agree": 3, "disagree": 0}, "on_each_pair's_order": {"agree": 3, "disagree": 0}}, "HSE06-D3(BJ) against r²SCAN+rVV10": {"on_each_member's_sign": {"agree": 3, "disagree": 0}, "on_each_pair's_order": {"agree": 3, "disagree": 0}, "mean_difference": 0.05, "mean_absolute_difference_as_percent_of_the_mean_size": 8.2, "mean_absolute_difference_in_changes_between_members_as_percent_of_their_mean_size": 30.0}, "rev-vdW-DF2 against r²SCAN+rVV10": {"on_each_member's_sign": {"agree": 3, "disagree": 0}, "on_each_pair's_order": {"agree": 3, "disagree": 0}, "mean_difference": -0.18, "mean_absolute_difference_as_percent_of_the_mean_size": 29.5, "mean_absolute_difference_in_changes_between_members_as_percent_of_their_mean_size": 0.0}, "ωB97M-V against r²SCAN+rVV10": {"on_each_member's_sign": {"agree": 3, "disagree": 0}, "on_each_pair's_order": {"agree": 3, "disagree": 0}, "mean_difference": 0.227, "mean_absolute_difference_as_percent_of_the_mean_size": 37.2, "mean_absolute_difference_in_changes_between_members_as_percent_of_their_mean_size": 30.0}, "CCSD(T) on a cluster against r²SCAN+rVV10": {"on_each_member's_sign": {"agree": 3, "disagree": 0}, "on_each_pair's_order": {"agree": 3, "disagree": 0}, "mean_difference": 0.243, "mean_absolute_difference_as_percent_of_the_mean_size": 39.9, "mean_absolute_difference_in_changes_between_members_as_percent_of_their_mean_size": 20.0}, "RPBE against r²SCAN+rVV10": {"on_each_member's_sign": {"agree": 3, "disagree": 0}, "on_each_pair's_order": {"agree": 3, "disagree": 0}, "mean_difference": -0.27, "mean_absolute_difference_as_percent_of_the_mean_size": 44.3, "mean_absolute_difference_in_changes_between_members_as_percent_of_their_mean_size": 30.0}}}, {"quantity": "the largest rise on the whole way from the reactants to the products, any desorption included, in eV", "methods_and_checks": ["Plane-wave PAW DFT on slabs in the DFT code, with no zero-point terms. A learned potential proposed the structures, r²SCAN+rVV10 converged them, and any other method is a single point on those. This sort of step hasn't been checked against measurements. Where 17 of our saddles' energies from the gas were set against experiments, mostly for small molecules on silicon and metals, r²SCAN+rVV10 was off by 0.38 eV on average (70% of their mean size), and too low in 16. On the same structures the error was 0.30 eV (55%) in rev-vdW-DF2, 0.28 eV (51%) in RPBE. RPBE has no dispersion term, so can put a state that dispersion binds, as it does a large adsorbed molecule, far too high. The methods' agreement is therefore also counted without it. A value “on a cluster” is a hybrid's on the slab, corrected to the named method on a cluster that is cut from it, and so isn't independent of that hybrid's."], "members": [{"member": "SiCl₄", "note": "Its own record lists a doubt. Its radical was aimed by rule, with no wider search.", "r²SCAN+rVV10": 0.59, "CCSD(T) on a cluster": 0.88, "HSE06-D3(BJ)": 0.66, "rev-vdW-DF2": 0.41, "RPBE": 0.44, "ωB97M-V": 0.88}, {"member": "SiH₂Cl₂", "note": "Its own record lists a doubt.", "r²SCAN+rVV10": 0.72, "CCSD(T) on a cluster": 0.94, "HSE06-D3(BJ)": 0.73, "rev-vdW-DF2": 0.54, "RPBE": 0.51, "ωB97M-V": 0.92}, {"member": "Si₂Cl₆", "note": "Its radical was aimed by rule, with no wider search.", "r²SCAN+rVV10": 0.52, "CCSD(T) on a cluster": 0.8, "HSE06-D3(BJ)": 0.59, "rev-vdW-DF2": 0.34, "RPBE": 0.38, "ωB97M-V": 0.81}], "agreement": {"margin": 0.03, "all methods but CCSD(T) on a cluster and RPBE": {"on_each_member's_sign": {"agree": 3, "disagree": 0}, "on_each_pair's_order": {"agree": 3, "disagree": 0}}, "all methods": {"on_each_member's_sign": {"agree": 3, "disagree": 0}, "on_each_pair's_order": {"agree": 3, "disagree": 0}}, "HSE06-D3(BJ) against r²SCAN+rVV10": {"on_each_member's_sign": {"agree": 3, "disagree": 0}, "on_each_pair's_order": {"agree": 3, "disagree": 0}, "mean_difference": 0.05, "mean_absolute_difference_as_percent_of_the_mean_size": 8.2, "mean_absolute_difference_in_changes_between_members_as_percent_of_their_mean_size": 30.0}, "rev-vdW-DF2 against r²SCAN+rVV10": {"on_each_member's_sign": {"agree": 3, "disagree": 0}, "on_each_pair's_order": {"agree": 3, "disagree": 0}, "mean_difference": -0.18, "mean_absolute_difference_as_percent_of_the_mean_size": 29.5, "mean_absolute_difference_in_changes_between_members_as_percent_of_their_mean_size": 0.0}, "ωB97M-V against r²SCAN+rVV10": {"on_each_member's_sign": {"agree": 3, "disagree": 0}, "on_each_pair's_order": {"agree": 3, "disagree": 0}, "mean_difference": 0.26, "mean_absolute_difference_as_percent_of_the_mean_size": 42.6, "mean_absolute_difference_in_changes_between_members_as_percent_of_their_mean_size": 45.0}, "CCSD(T) on a cluster against r²SCAN+rVV10": {"on_each_member's_sign": {"agree": 3, "disagree": 0}, "on_each_pair's_order": {"agree": 3, "disagree": 0}, "mean_difference": 0.263, "mean_absolute_difference_as_percent_of_the_mean_size": 43.2, "mean_absolute_difference_in_changes_between_members_as_percent_of_their_mean_size": 35.0}, "RPBE against r²SCAN+rVV10": {"on_each_member's_sign": {"agree": 3, "disagree": 0}, "on_each_pair's_order": {"agree": 3, "disagree": 0}, "mean_difference": -0.167, "mean_absolute_difference_as_percent_of_the_mean_size": 27.3, "mean_absolute_difference_in_changes_between_members_as_percent_of_their_mean_size": 35.0}}}, {"quantity": "the saddle's energy from the gas, in eV", "methods_and_checks": ["Plane-wave PAW DFT on slabs in the DFT code, with no zero-point terms. A learned potential proposed the structures, r²SCAN+rVV10 converged them, and any other method is a single point on those. This sort of step hasn't been checked against measurements. Where 17 of our saddles' energies from the gas were set against experiments, mostly for small molecules on silicon and metals, r²SCAN+rVV10 was off by 0.38 eV on average (70% of their mean size), and too low in 16. On the same structures the error was 0.30 eV (55%) in rev-vdW-DF2, 0.28 eV (51%) in RPBE. RPBE has no dispersion term, so can put a state that dispersion binds, as it does a large adsorbed molecule, far too high. The methods' agreement is therefore also counted without it. A value “on a cluster” is a hybrid's on the slab, corrected to the named method on a cluster that is cut from it, and so isn't independent of that hybrid's."], "members": [{"member": "SiCl₄", "note": "Its own record lists a doubt. Its radical was aimed by rule, with no wider search.", "r²SCAN+rVV10": 0.48, "CCSD(T) on a cluster": 0.88, "HSE06-D3(BJ)": 0.63, "rev-vdW-DF2": 0.29, "RPBE": 0.44, "ωB97M-V": 0.88}, {"member": "SiH₂Cl₂", "note": "Its own record lists a doubt.", "r²SCAN+rVV10": 0.53, "CCSD(T) on a cluster": 0.91, "HSE06-D3(BJ)": 0.68, "rev-vdW-DF2": 0.35, "RPBE": 0.51, "ωB97M-V": 0.92}, {"member": "Si₂Cl₆", "note": "Its radical was aimed by rule, with no wider search.", "r²SCAN+rVV10": 0.41, "CCSD(T) on a cluster": 0.8, "HSE06-D3(BJ)": 0.57, "rev-vdW-DF2": 0.22, "RPBE": 0.38, "ωB97M-V": 0.81}], "agreement": {"margin": 0.03, "all methods but CCSD(T) on a cluster and RPBE": {"on_each_member's_sign": {"agree": 3, "disagree": 0}, "on_each_pair's_order": {"agree": 3, "disagree": 0}}, "all methods": {"on_each_member's_sign": {"agree": 3, "disagree": 0}, "on_each_pair's_order": {"agree": 2, "disagree": 0, "too_close_to_tell": 1}}, "HSE06-D3(BJ) against r²SCAN+rVV10": {"on_each_member's_sign": {"agree": 3, "disagree": 0}, "on_each_pair's_order": {"agree": 3, "disagree": 0}, "mean_difference": 0.153, "mean_absolute_difference_as_percent_of_the_mean_size": 32.4, "mean_absolute_difference_in_changes_between_members_as_percent_of_their_mean_size": 8.3}, "rev-vdW-DF2 against r²SCAN+rVV10": {"on_each_member's_sign": {"agree": 3, "disagree": 0}, "on_each_pair's_order": {"agree": 3, "disagree": 0}, "mean_difference": -0.187, "mean_absolute_difference_as_percent_of_the_mean_size": 39.4, "mean_absolute_difference_in_changes_between_members_as_percent_of_their_mean_size": 8.3}, "ωB97M-V against r²SCAN+rVV10": {"on_each_member's_sign": {"agree": 3, "disagree": 0}, "on_each_pair's_order": {"agree": 3, "disagree": 0}, "mean_difference": 0.397, "mean_absolute_difference_as_percent_of_the_mean_size": 83.8, "mean_absolute_difference_in_changes_between_members_as_percent_of_their_mean_size": 8.3}, "CCSD(T) on a cluster against r²SCAN+rVV10": {"on_each_member's_sign": {"agree": 3, "disagree": 0}, "on_each_pair's_order": {"agree": 2, "disagree": 0, "too_close_to_tell": 1}, "mean_difference": 0.39, "mean_absolute_difference_as_percent_of_the_mean_size": 82.4, "mean_absolute_difference_in_changes_between_members_as_percent_of_their_mean_size": 16.7}, "RPBE against r²SCAN+rVV10": {"on_each_member's_sign": {"agree": 3, "disagree": 0}, "on_each_pair's_order": {"agree": 3, "disagree": 0}, "mean_difference": -0.03, "mean_absolute_difference_as_percent_of_the_mean_size": 6.3, "mean_absolute_difference_in_changes_between_members_as_percent_of_their_mean_size": 16.7}}}, {"quantity": "the adsorption energy, in eV", "methods_and_checks": ["Plane-wave PAW DFT on slabs in the DFT code, with no zero-point terms. A learned potential proposed the structures, r²SCAN+rVV10 converged them, and any other method is a single point on those. This sort of step hasn't been checked against measurements. Where 17 of our saddles' energies from the gas were set against experiments, mostly for small molecules on silicon and metals, r²SCAN+rVV10 was off by 0.38 eV on average (70% of their mean size), and too low in 16. On the same structures the error was 0.30 eV (55%) in rev-vdW-DF2, 0.28 eV (51%) in RPBE. RPBE has no dispersion term, so can put a state that dispersion binds, as it does a large adsorbed molecule, far too high. The methods' agreement is therefore also counted without it. A value “on a cluster” is a hybrid's on the slab, corrected to the named method on a cluster that is cut from it, and so isn't independent of that hybrid's."], "members": [{"member": "SiCl₄", "note": "Its own record lists a doubt. Its radical was aimed by rule, with no wider search.", "r²SCAN+rVV10": -0.11, "CCSD(T) on a cluster": 0.02, "HSE06-D3(BJ)": -0.03, "rev-vdW-DF2": -0.12, "RPBE": 0.11, "ωB97M-V": 0.04}, {"member": "SiH₂Cl₂", "note": "Its own record lists a doubt.", "r²SCAN+rVV10": -0.19, "CCSD(T) on a cluster": -0.03, "HSE06-D3(BJ)": -0.05, "rev-vdW-DF2": -0.19, "RPBE": 0.11, "ωB97M-V": 0.01}, {"member": "Si₂Cl₆", "note": "Its radical was aimed by rule, with no wider search.", "r²SCAN+rVV10": -0.11, "CCSD(T) on a cluster": 0.03, "HSE06-D3(BJ)": -0.03, "rev-vdW-DF2": -0.12, "RPBE": 0.11, "ωB97M-V": 0.04}], "agreement": {"margin": 0.03, "all methods but CCSD(T) on a cluster and RPBE": {"on_each_member's_sign": {"agree": 0, "disagree": 2, "too_close_to_tell": 1}, "on_each_pair's_order": {"agree": 0, "disagree": 0, "too_close_to_tell": 3}}, "all methods": {"on_each_member's_sign": {"agree": 0, "disagree": 3}, "on_each_pair's_order": {"agree": 0, "disagree": 0, "too_close_to_tell": 3}}, "HSE06-D3(BJ) against r²SCAN+rVV10": {"on_each_member's_sign": {"agree": 1, "disagree": 0, "too_close_to_tell": 2}, "on_each_pair's_order": {"agree": 0, "disagree": 0, "too_close_to_tell": 3}, "mean_difference": 0.1, "mean_absolute_difference_as_percent_of_the_mean_size": 73.2, "mean_absolute_difference_in_changes_between_members_as_percent_of_their_mean_size": 75.0}, "rev-vdW-DF2 against r²SCAN+rVV10": {"on_each_member's_sign": {"agree": 3, "disagree": 0}, "on_each_pair's_order": {"agree": 2, "disagree": 0, "too_close_to_tell": 1}, "mean_difference": -0.00667, "mean_absolute_difference_as_percent_of_the_mean_size": 4.9, "mean_absolute_difference_in_changes_between_members_as_percent_of_their_mean_size": 12.5}, "ωB97M-V against r²SCAN+rVV10": {"on_each_member's_sign": {"agree": 0, "disagree": 2, "too_close_to_tell": 1}, "on_each_pair's_order": {"agree": 0, "disagree": 0, "too_close_to_tell": 3}, "mean_difference": 0.167, "mean_absolute_difference_as_percent_of_the_mean_size": 122.0, "mean_absolute_difference_in_changes_between_members_as_percent_of_their_mean_size": 62.5}, "CCSD(T) on a cluster against r²SCAN+rVV10": {"on_each_member's_sign": {"agree": 0, "disagree": 0, "too_close_to_tell": 3}, "on_each_pair's_order": {"agree": 2, "disagree": 0, "too_close_to_tell": 1}, "mean_difference": 0.143, "mean_absolute_difference_as_percent_of_the_mean_size": 104.9, "mean_absolute_difference_in_changes_between_members_as_percent_of_their_mean_size": 37.5}, "RPBE against r²SCAN+rVV10": {"on_each_member's_sign": {"agree": 0, "disagree": 3}, "on_each_pair's_order": {"agree": 0, "disagree": 0, "too_close_to_tell": 3}, "mean_difference": 0.247, "mean_absolute_difference_as_percent_of_the_mean_size": 180.5, "mean_absolute_difference_in_changes_between_members_as_percent_of_their_mean_size": 100.0}}}, {"quantity": "the reaction energy, in eV", "methods_and_checks": ["Plane-wave PAW DFT on slabs in the DFT code, with no zero-point terms. A learned potential proposed the structures, r²SCAN+rVV10 converged them, and any other method is a single point on those. This sort of step hasn't been checked against measurements. Where 17 of our saddles' energies from the gas were set against experiments, mostly for small molecules on silicon and metals, r²SCAN+rVV10 was off by 0.38 eV on average (70% of their mean size), and too low in 16. On the same structures the error was 0.30 eV (55%) in rev-vdW-DF2, 0.28 eV (51%) in RPBE. RPBE has no dispersion term, so can put a state that dispersion binds, as it does a large adsorbed molecule, far too high. The methods' agreement is therefore also counted without it. A value “on a cluster” is a hybrid's on the slab, corrected to the named method on a cluster that is cut from it, and so isn't independent of that hybrid's."], "members": [{"member": "SiCl₄", "note": "Its own record lists a doubt. Its radical was aimed by rule, with no wider search.", "r²SCAN+rVV10": 0.22, "CCSD(T) on a cluster": 0.31, "HSE06-D3(BJ)": 0.27, "rev-vdW-DF2": 0.02, "RPBE": -0.22, "ωB97M-V": 0.38}, {"member": "SiH₂Cl₂", "note": "Its own record lists a doubt.", "r²SCAN+rVV10": 0.37, "CCSD(T) on a cluster": 0.44, "HSE06-D3(BJ)": 0.42, "rev-vdW-DF2": 0.21, "RPBE": 0.06, "ωB97M-V": 0.51}, {"member": "Si₂Cl₆", "note": "Its radical was aimed by rule, with no wider search.", "r²SCAN+rVV10": 0.1, "CCSD(T) on a cluster": 0.17, "HSE06-D3(BJ)": 0.13, "rev-vdW-DF2": -0.13, "RPBE": -0.38, "ωB97M-V": 0.22}], "agreement": {"margin": 0.03, "all methods but CCSD(T) on a cluster and RPBE": {"on_each_member's_sign": {"agree": 1, "disagree": 1, "too_close_to_tell": 1}, "on_each_pair's_order": {"agree": 3, "disagree": 0}}, "all methods": {"on_each_member's_sign": {"agree": 1, "disagree": 2}, "on_each_pair's_order": {"agree": 3, "disagree": 0}}, "HSE06-D3(BJ) against r²SCAN+rVV10": {"on_each_member's_sign": {"agree": 3, "disagree": 0}, "on_each_pair's_order": {"agree": 3, "disagree": 0}, "mean_difference": 0.0433, "mean_absolute_difference_as_percent_of_the_mean_size": 18.8, "mean_absolute_difference_in_changes_between_members_as_percent_of_their_mean_size": 7.4}, "rev-vdW-DF2 against r²SCAN+rVV10": {"on_each_member's_sign": {"agree": 1, "disagree": 1, "too_close_to_tell": 1}, "on_each_pair's_order": {"agree": 3, "disagree": 0}, "mean_difference": -0.197, "mean_absolute_difference_as_percent_of_the_mean_size": 85.5, "mean_absolute_difference_in_changes_between_members_as_percent_of_their_mean_size": 25.9}, "ωB97M-V against r²SCAN+rVV10": {"on_each_member's_sign": {"agree": 3, "disagree": 0}, "on_each_pair's_order": {"agree": 3, "disagree": 0}, "mean_difference": 0.14, "mean_absolute_difference_as_percent_of_the_mean_size": 60.9, "mean_absolute_difference_in_changes_between_members_as_percent_of_their_mean_size": 14.8}, "CCSD(T) on a cluster against r²SCAN+rVV10": {"on_each_member's_sign": {"agree": 3, "disagree": 0}, "on_each_pair's_order": {"agree": 3, "disagree": 0}, "mean_difference": 0.0767, "mean_absolute_difference_as_percent_of_the_mean_size": 33.3, "mean_absolute_difference_in_changes_between_members_as_percent_of_their_mean_size": 7.4}, "RPBE against r²SCAN+rVV10": {"on_each_member's_sign": {"agree": 1, "disagree": 2}, "on_each_pair's_order": {"agree": 3, "disagree": 0}, "mean_difference": -0.41, "mean_absolute_difference_as_percent_of_the_mean_size": 178.3, "mean_absolute_difference_in_changes_between_members_as_percent_of_their_mean_size": 63.0}}}]}